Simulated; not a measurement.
{"formula": "Ba2Mg3AuSn4", "space_group": "P-4m2", "property": "Bader charges", "method": {"name": "r²SCAN, with Bader's analysis of the density", "program": "our DFT code", "known_error": "In our tests on over 100 crystals, our DFT code's and VASP's mean charges of an element differed by 0.01 e in the median, and by about 0.3 e at most, in perchlorates, where our DFT code's match a calculation with all the electrons."}, "notes": ["Sites are numbered by element in the order of the structure's list, and are given only where an element's atoms differ by 0.05 e or more.", "A Bader charge is not an oxidation state: in a salt it's usually smaller, and in an alloy it also counts how the atoms share the space.", "Our own script averages the atoms' charges, and gives any maximum of the density on a bond between two like atoms of a non-metal or metalloid to those atoms.", "Electrons between the atoms, as in an electride, count as an atom's unless the density has a maximum there.", "The values leave out spin–orbit coupling."], "values": {"mean_charges_e": {"Ba": 1.23, "Mg": 1.43, "Au": -1.01, "Sn": -1.43}, "charges_of_unlike_sites_e": {"Mg1": 1.48, "Mg2": 1.4}, "mean_basin_volumes_Å3": {"Ba": 29.4, "Mg": 8.4, "Au": 30.7, "Sn": 42.0}}, "structure": {"cell": {"a": 4.845, "c": 12.045}, "sites": [["Ba", "2g", 0, 0.5, 0.2407], ["Mg", "1a", 0, 0, 0], ["Mg", "2g", 0, 0.5, 0.637], ["Au", "1b", 0.5, 0.5, 0], ["Sn", "1c", 0.5, 0.5, 0.5], ["Sn", "1d", 0, 0, 0.5], ["Sn", "2g", 0, 0.5, 0.8717]], "relaxed_in": "r²SCAN", "starting_structure": "a calculated one from the Alexandria database"}, "ground_state": {"method": "r²SCAN", "program": "our DFT code", "energy_above_hull_meV_per_atom": 84, "magnetic_order": "none"}, "run_times": {"this_property": ["Our DFT code, r²SCAN single point with Bader charges (10 atoms, 294 k-points): 33 s on 4 vCPUs (AMD EPYC)."]}}